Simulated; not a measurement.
{"formula": "UO2(O2)·4H2O", "space_group": "C2/c", "property": "phonon spectrum", "method": {"name": "harmonic phonons by finite displacements in r²SCAN+rVV10", "program": "The DFT code for the forces and phonopy 4.13 for the interpolation, with our own scripts for the force constants and sums", "known_error": "In our tests of r²SCAN on insulators without moments, the highest optical frequency at Γ, without any longitudinal shift, was typically 1.3% from the measured one (91 crystals) and the entropy at 298 K 1.2% (62), with nine in ten within about 6 and 4%, but one soft polar mode was 30% too low."}, "notes": ["The force constants are from frozen waves at 6 distinct wavevectors, on a superlattice that is at least 13 Å across.", "The LO–TO splitting is from Born charges and ε∞ found by perturbation theory with r²SCAN.", "The optical frequencies at Γ are without the shift of the longitudinal modes.", "The sums over the modes are given whether or not the crystal survives to each temperature, and leave out anharmonicity and thermal expansion.", "An instability between the calculated wavevectors could be missed, as could a weak one to a uniform strain.", "The Debye temperature is that of a Debye spectrum with the same mean frequency, and can lie far from the usual one, which rests on the sound waves.", "The dispersion's lines are in the reciprocal axes of the conventional cell, and run from Γ up to the wave that doubles the primitive cell. A point with * is interpolated, which is least sure for the lowest branches, and can make a real mode imaginary. At ζ = 0 the longitudinal modes have their shift for that direction. Only the lowest and the highest modes are listed, and … stands for the rest.", "Wavevectors q are in the reciprocal axes of the conventional cell.", "The vibrations are calculated without spin–orbit coupling, which can shift them with such heavy atoms.", "The remaining notes are on the crystal's structure and ground state.", "Where empty 5f levels set the gap, that in r²SCAN+rVV10 can be far narrower than a hybrid functional's, and we haven't tested it against measurement.", "With spin–orbit coupling a gap in r²SCAN+rVV10 is usually too narrow, so it needn't be nearer the real one than the gap without."], "structure": {"cell": {"a": 13.683, "b": 6.575, "c": 8.521, "beta": 123.87}, "sites": [["U", "4a", 0, 0, 0], ["O", "8f", 0.0167, 0.2564, 0.086], ["O", "8f", 0.0634, 0.1186, 0.8063], ["O", "8f", 0.1589, 0.4884, 0.955], ["O", "8f", 0.2084, 0.0621, 0.674], ["H", "8f", 0.0971, 0.4161, 0.4305], ["H", "8f", 0.1187, 0.3596, 0.8945], ["H", "8f", 0.2406, 0.4548, 0.3739], ["H", "8f", 0.2408, 0.4566, 0.1871]], "relaxed_in": "r²SCAN+rVV10", "starting_structure": "a calculated one from the Materials Project"}, "values": {"has_imaginary_modes": false, "highest_frequency_cm-1": 3555, "optical_frequencies_at_gamma_cm-1": [60, 70, 77, 79, 108, 116, 121, 124, 125, 143, 144, 165, 170, 177, 183, 184, 195, 197, 202, 208, 212, 214, 216, 240, 251, 255, 265, 271, 275, 288, 295, 301, 303, 329, 330, 347, 360, 371, 405, 414, 418, 435, 440, 442, 446, 547, 555, 565, 567, 588, 588, 595, 598, 672, 675, 738, 753, 810, 812, 817, 824, 839, 840, 844, 851, 859, 886, 908, 911, 926, 938, 942, 943, 946, 985, 1619, 1641, 1652, 1661, 1665, 1673, 1695, 1699, 3131, 3132, 3157, 3166, 3196, 3196, 3201, 3205, 3365, 3382, 3383, 3389, 3510, 3514, 3514, 3519], "highest_longitudinal_frequency_at_gamma_cm-1": 3555, "frequencies_at_zone_boundary_cm-1": {"q = (1/2, 1/2, 0)": [27, 38, 57, 67, 69, 71, 83, 104, 120, 121, 129, 133, 138, 144, 153, 159, 169, 180, 192, 194, 200, 205, 207, 210, 215, 219, 242, 245, 262, 266, 273, 282, 292, 294, 300, 302, 326, 336, 347, 364, 381, 405, 415, 419, 433, 434, 438, 443, 545, 548, 573, 573, 582, 587, 598, 606, 670, 675, 723, 756, 789, 817, 828, 830, 839, 848, 872, 883, 884, 901, 910, 919, 926, 930, 945, 946, 958, 962, 1628, 1638, 1653, 1655, 1662, 1675, 1694, 1701, 3132, 3132, 3158, 3166, 3197, 3203, 3204, 3217, 3366, 3378, 3387, 3427, 3510, 3512, 3518, 3549], "q = (1, 0, 0)": [31, 46, 60, 63, 70, 78, 88, 113, 123, 124, 125, 134, 146, 146, 163, 165, 171, 183, 185, 193, 199, 200, 204, 207, 211, 213, 219, 242, 246, 259, 272, 285, 298, 298, 302, 307, 332, 337, 347, 367, 387, 405, 414, 425, 431, 433, 443, 444, 545, 553, 554, 571, 577, 583, 609, 611, 666, 676, 750, 752, 806, 812, 826, 828, 833, 838, 854, 855, 857, 882, 907, 912, 938, 938, 940, 944, 946, 978, 1636, 1639, 1653, 1656, 1658, 1677, 1688, 1711, 3132, 3132, 3152, 3172, 3194, 3202, 3214, 3303, 3366, 3378, 3382, 3391, 3514, 3515, 3516, 3520], "q = (0, 0, 1/2)": [37, 37, 43, 43, 87, 87, 94, 94, 127, 127, 132, 132, 153, 153, 169, 169, 174, 174, 189, 189, 192, 192, 202, 202, 212, 212, 245, 245, 269, 269, 272, 272, 279, 279, 327, 327, 328, 328, 359, 359, 409, 409, 415, 415, 437, 437, 444, 444, 552, 552, 563, 563, 580, 580, 608, 608, 713, 713, 722, 722, 804, 804, 824, 824, 840, 840, 851, 851, 879, 879, 917, 917, 926, 926, 942, 942, 969, 969, 1629, 1629, 1659, 1659, 1676, 1676, 1691, 1691, 3142, 3142, 3171, 3171, 3194, 3194, 3227, 3227, 3374, 3374, 3387, 3387, 3512, 3512, 3517, 3517], "q = (1, 0, 1/2)": [41, 41, 50, 50, 76, 76, 94, 94, 125, 125, 138, 138, 150, 150, 165, 165, 172, 172, 185, 185, 202, 202, 203, 203, 207, 207, 237, 237, 263, 263, 280, 280, 283, 283, 318, 318, 337, 337, 370, 370, 408, 408, 410, 410, 436, 436, 441, 441, 545, 545, 573, 573, 587, 587, 593, 593, 710, 710, 722, 722, 808, 808, 821, 821, 845, 845, 856, 856, 868, 868, 916, 916, 926, 926, 941, 941, 968, 968, 1633, 1633, 1656, 1656, 1676, 1676, 1692, 1692, 3143, 3143, 3158, 3158, 3198, 3198, 3234, 3234, 3374, 3374, 3386, 3386, 3513, 3513, 3522, 3522], "q = (1/2, 1/2, 1/2)": [44, 48, 53, 58, 77, 77, 87, 87, 126, 129, 130, 137, 147, 154, 162, 163, 170, 170, 192, 195, 196, 199, 200, 201, 207, 219, 242, 252, 263, 264, 275, 278, 280, 283, 316, 323, 329, 333, 364, 365, 403, 405, 411, 411, 434, 434, 436, 436, 543, 554, 565, 576, 584, 586, 596, 600, 699, 701, 716, 718, 797, 801, 832, 832, 842, 845, 873, 875, 888, 893, 911, 918, 936, 941, 942, 946, 952, 960, 1628, 1633, 1653, 1657, 1677, 1679, 1689, 1690, 3146, 3148, 3154, 3155, 3194, 3198, 3205, 3214, 3372, 3373, 3398, 3405, 3510, 3512, 3524, 3530]}, "dispersion_cm-1": {"(ζ, 0, 0)": {"ζ = 0": [0, 0, 0, 60, 70, 77, 79, 108, 116, 121, 124, 125, 143, 144, 167, 170, 177, "…", 3389, 3514, 3514, 3517, 3519], "ζ = 1/2*": [22, 37, 41, 63, 66, 80, 84, 112, 117, 121, 128, 135, 139, 145, 160, "…", 3391, 3514, 3514, 3516, 3520], "ζ = 1": [31, 46, 60, 63, 69, 78, 88, 113, 123, 124, 125, 134, 146, 146, 163, "…", 3391, 3514, 3515, 3516, 3520]}, "(0, ζ, 0)": {"ζ = 0": [0, 0, 0, 60, 69, 77, 79, 109, 116, 121, 124, 126, 143, 144, 165, 170, 180, "…", 3430, 3509, 3514, 3519, 3555], "ζ = 1/2*": [33, 43, 51, 64, 66, 70, 89, 107, 116, 118, 131, 135, 135, 146, 154, "…", 3428, 3510, 3512, 3519, 3549], "ζ = 1": [31, 46, 60, 63, 69, 78, 88, 113, 123, 124, 125, 134, 146, 146, 163, "…", 3391, 3514, 3515, 3516, 3520]}, "(0, 0, ζ)": {"ζ = 0": [0, 0, 0, 60, 69, 77, 79, 108, 116, 121, 124, 125, 143, 144, 168, 170, 177, "…", 3389, 3510, 3514, 3514, 3519], "ζ = 1/4*": [12, 25, 49, 54, 64, 84, 87, 103, 123, 124, 128, 131, 136, 160, 166, "…", 3389, 3511, 3514, 3515, 3519], "ζ = 1/2": [37, 37, 43, 43, 87, 87, 94, 94, 127, 127, 132, 132, 153, 153, 169, 169, 174, 174, 189, 189, 192, 192, 202, 202, 211, 211, 245, 245, 269, 269, "…", 3227, 3227, 3374, 3374, 3387, 3387, 3512, 3512, 3517, 3517]}}, "density_of_states": {"bin_width_cm-1": 200, "percent_of_modes": [21, 19, 14, 6, 17, 0, 0, 0, 8, 0, 0, 0, 0, 0, 0, 6, 6, 5]}, "mean_frequency_cm-1": 989, "mean_frequency_by_element_cm-1": {"U": 148, "O": 411, "H": 1673}, "debye_temperature_of_the_mean_frequency_K": 1898, "widest_gap_cm-1": 1419, "branch_groups": [{"branches": 48, "range_cm-1": [0, 448], "kinetic_energy_percent": {"O": 83, "U": 12}}, {"branches": 8, "range_cm-1": [542, 611], "kinetic_energy_percent": {"H": 95}}, {"branches": 4, "range_cm-1": [666, 759], "kinetic_energy_percent": {"H": 88, "O": 12}}, {"branches": 18, "range_cm-1": [789, 987], "kinetic_energy_percent": {"H": 65, "O": 34}}, {"branches": 2, "range_cm-1": [1619, 1641], "kinetic_energy_percent": {"H": 93}}, {"branches": 6, "range_cm-1": [1652, 1711], "kinetic_energy_percent": {"H": 94}}, {"branches": 8, "range_cm-1": [3130, 3303], "kinetic_energy_percent": {"H": 94}}, {"branches": 4, "range_cm-1": [3365, 3430], "kinetic_energy_percent": {"H": 94}}, {"branches": 4, "range_cm-1": [3509, 3555], "kinetic_energy_percent": {"H": 94}}], "zero_point_energy_meV_per_atom": 184.0, "vibrational_free_energy_meV_per_atom": {"50 K": 184, "100 K": 182, "200 K": 175, "298 K": 163, "600 K": 101, "1000 K": -24}, "vibrational_entropy_J_per_K_mol_atoms": {"50 K": 1.4, "100 K": 4.1, "200 K": 9.5, "298 K": 14.2, "600 K": 24.9, "1000 K": 34.6}, "isochoric_heat_capacity_J_per_K_mol_atoms": {"50 K": 2.4, "100 K": 5.7, "200 K": 10.1, "298 K": 13.0, "600 K": 17.6, "1000 K": 20.2}, "isochoric_specific_heat_at_298_K_J_per_g_K": 0.593, "mean_on_site_force_constant_N_per_m": {"U": 784, "O": 392, "H": 248}, "rms_displacement_along_one_axis_at_298_K_Å": {"U": 0.109, "O": 0.147, "H": 0.19}, "rms_displacement_along_one_axis_at_0_K_Å": {"U": 0.033, "O": 0.071, "H": 0.138}, "rms_displacement_by_axis_at_298_K_Å": {"U": {"a": 0.099, "b": 0.131, "c": 0.079}, "O": {"a": 0.126, "b": 0.177, "c": 0.124}, "H": {"a": 0.17, "b": 0.213, "c": 0.182}}}, "ground_state": {"method": "r²SCAN+rVV10", "program": "dft", "energy_above_hull_meV_per_atom": 18, "magnetic_order": "none"}, "notes_on_the_results": {"notes": ["The zone's boundary is listed only where a wave doubles the cell. The softest mode there has 66% of its kinetic energy on U and 32% on O."]}, "run_times": {"this_property": ["r²SCAN+rVV10 single point, 239 runs: from 8 s (34 atoms, 4×4×4 k-mesh) to 66 s (68 atoms, 32 k-points) on 16 vCPUs, summing to 99 min.", "r²SCAN DFPT permittivity and Born charges with their ground state (34 atoms, 48 k-points, 4×4×4 k-mesh for the field's response in a reduced basis): 2.8 min on 16 vCPUs (AMD EPYC).", "phonopy, phonon spectrum and thermal properties from given force constants (34 atoms): 25 s on 4 vCPUs (AMD EPYC).", "phonopy, phonon density of states from given force constants (34 atoms): 11 s on 4 vCPUs (AMD EPYC).", "phonopy, phonon dispersion from given force constants (34 atoms): 2 s on 4 vCPUs (AMD EPYC).", "Together these used 27 vCPU-hours."]}}